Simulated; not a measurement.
{"property": "core-level binding energies and their shifts (XPS)", "surface": "bare AlN(10-10)", "series": ["Core levels after adsorption of compounds of Hf on bare AlN(10-10), changing the ligands", "Core levels after adsorption of HfCp(NMe2)3 on the bare nonpolar faces of hexagonal semiconductors, changing the compound"], "slab": "The slab was cut from the bulk crystal, with 4 bilayers and a bare, relaxed back. The lowest 2 are held. Its pattern was then repeated in a wider cell. Here its cell has 88 Al, 91 N, Hf, 11 C and 23 H in all, on 1.70 nm², which makes 0.59 of the added species per nm².", "definition": "A binding energy is the energy that takes one electron out of that atom's core shell, with the other electrons relaxed and the nuclei held, as in the main line of an X-ray photoelectron spectrum (XPS). It counts from the clean face's vacuum level, with the substrate's own lines held where they are on the clean face, as spectra are aligned in practice. A measured spectrum counts from the sample's Fermi level, and so lies several eV lower, so it's the distances between the lines here, the substrate's included, that compare with one. A shift is this line less the other, so that a positive one is a higher binding energy. Its initial-state part is the change in the depth of the shell's Kohn–Sham level without a hole, and its final-state part is the rest, which is negative where the hole is better screened. Satellites, multiplets and vibrations are left out.", "method": "Plane-wave PAW DFT in VASP 6.6.1, in r²SCAN, HSE06 and PBEsol, all on that one structure, with a cutoff of 450 eV, real-space projectors, Gaussian smearing of 0.05 eV, the Γ point, and the Coulomb kernel cut off across the vacuum. The PAW files are Al_GW, N_GW, Hf_sv_GW, C and H. Each energy is the difference of two self-consistent total energies, with and without the hole (ΔSCF). The hole is spherical and has no spin, and the rest of the core is frozen. The runs have no spin. The electron leaves the slab. Our own classical correction turns the thin slab, with a hole in every cell, into a thick solid with one hole. It treats the hole as a charge in a layered dielectric (after Komsa and Pasquarello, Phys. Rev. Lett. 110, 095505, 2013), whose permittivity is the slab's own answer to a field in r²SCAN. With a hole the bands' fillings are held, with few or no empty bands, so VASP's warnings of too few bands and of their order are expected. The energy is minimised until a step gains under 3 meV, or for at most 16 steps (twice, if those still gain over 30), in PBEsol from the ground state's orbitals, and then in each other functional from the last one's. That aims at the state which grows out of the ground state, though where the hole pulls an empty level down, electrons can drift into it. Charges are Bader's, from critic2, and count the hole's own. They're only a rough guide to a shift, since a hole makes its atom's basin swell, and the border between two atoms of one element moves easily. So a species' gain of Bader electrons overstates what the hole draws from the slab, most of all where its atom is bonded to the surface. A bond here is a distance within about 0.4 Å of the sum of two covalent radii.", "scale": "The calculation gives only differences, so each functional is made to match one measured line of each element, which no shift depends on: Hf 4f7/2 at 14.2 eV from the Fermi level in hafnium (as given by the X-Ray Data Booklet), with HSE06 made to match r²SCAN on HfCl4 gas instead; N 1s at 405.52 eV in NH3 gas (as given by Jana and Herbert, 2023); C 1s at 290.84 eV in CH4 gas (as given by Wang and Chong, 2025); Al 2p3/2 at 72.7 eV from the Fermi level in aluminium (as given by Preobrajenski et al., 2021), with HSE06 made to match r²SCAN on AlCl3 gas instead. ", "known_errors": "Our lab check was on OH, water and small molecules on oxides, half of them on TiO₂. r²SCAN missed 14 measured shifts between two lines of one element in one sample by 0.30 eV on average, or 11% of their mean size (HSE06 by 0.31 eV and PBEsol by 0.29 eV), and by 1.1 at most, and had the right sign in 14 of the 14 of 0.2 eV or more. It missed 4 distances between lines of unlike elements by 0.34 eV on average, or 0.16% (HSE06 by 0.26 eV and PBEsol by 0.53 eV), and by 0.5 at most. That met our own marks. It had no case like this one, with such a species on this sort of substrate, so these values' errors may be larger. A transition metal's own line in a compound is less sure: r²SCAN missed 6 measured shifts of Ti, Cr, Fe and Co between gases by 0.45 eV on average, or 18% (HSE06 by 0.30 eV). The scale of Hf and Al is set in a metallic crystal, and carries over to other materials less well. On such scales r²SCAN's binding energies of gases were off from measurements by -0.1 to +0.1 eV for Sn, -1.2 to -0.3 eV for Ti, -1.1 to -0.3 eV for Cr, +0.3 to +0.4 eV for Fe and +0.2 to +0.9 eV for Co (at most 0.3%), and no other element was tested. A distance between such a line and another element's has that error too, and shifts between like compounds should be surer. On the molecules by which we chose the PAW files, r²SCAN's shifts differed on average from those of all-electron PySCF, whose whole core relaxes, by 0.04 eV for Hf (2%; 3 molecules; 0.25 eV in the final-state part alone), 0.04 eV for N (1%; 8 molecules; 0.02 eV in the final-state part alone), 0.05 eV for C (1%; 10 molecules; 0.03 eV in the final-state part alone) and 0.15 eV for Al (6%; 6 molecules; 0.09 eV in the final-state part alone). In tests on a few insulators and semiconductors, a line moved by 0.03 eV on average and 0.16 at most with the holes twice as far apart, at the same coverage (21 holes, in PBEsol); by 0.03 eV on average and 0.10 at most with a thicker slab (9 holes, in PBEsol); by 0.01 eV on average and 0.08 at most with a finer k-mesh (15 holes, in PBEsol); by 0.03 eV on average and 0.13 at most with a cutoff of 600 eV and exact projectors (9 holes, in r²SCAN). Between our thin slabs of one compound, the distance of the substrate's own lines from each other varies by up to about 0.4 eV (0.7 in SrTiO₃). No shift of a surface species from a free molecule was checked against measurements, and such a one also has the error of the face's vacuum level. The lines are for this coverage, and include the field of the species in the other cells. In three PBEsol tests outside metals, a quarter of the coverage moved a line by 0.14 to 0.37 eV, or 14 to 27% of the species' change to the vacuum level. A line also depends on its structure: bonds 0.02 Å shorter moved one molecule's Hf 4f by 0.22 eV.", "doubts_on_the_structure": ["It counts as whole, but has 4 Hf–C bonds stretched by over 18%, and so has gone part of the way to a reaction."], "substrate": {"about": "Its own lines are of a hole on one atom near the clean slab's middle, which is only 4 Å under its outermost atoms, moved by their initial-state shifts to the mean of that element's atoms there.", "binding_energy_eV": {"Al 2p3/2": {"r²SCAN": 77.53, "HSE06": 77.4, "PBEsol": 77.48}, "N 1s": {"r²SCAN": 401.11, "HSE06": 401.12, "PBEsol": 401.35}}, "electronic_permittivity_in_the_slab's_middle_in_r²SCAN": 4.3, "change_of_the_vacuum_level_from_the_clean_face's_in_r²SCAN_eV": -0.86}, "lines": [{"line": "Hf 4f7/2", "atom": "Hf1", "which_is": "Hf in HfCp(NMe2)3, bonded to 3 N and H, and to 2 N of the surface", "atoms_like_it_with_itself": 1, "bond_lengths_ang": {"N": [2.05, 2.26, 2.27], "H": [2.34], "surface N": [2.18, 2.37]}, "height_over_the_clean_face's_outermost_heavy_atom_ang": 1.8, "binding_energy_eV": {"r²SCAN": 21.5, "HSE06": 21.49, "PBEsol": 21.17}, "shifts": [{"from": "free HfCp(NMe2)3's Hf bonded to 3 N and 5 C", "eV": {"r²SCAN": 1.05, "HSE06": 1.11, "PBEsol": 1.0}, "initial-state_part_in_r²SCAN_eV": 2.17, "final-state_part_in_r²SCAN_eV": -1.12}], "in_r²SCAN": {"bader_charge_without_and_with_the_hole_e": [2.35, 2.29], "species'_gain_of_bader_electrons_with_the_hole": 0.46, "correction_for_the_hole's_images_already_included_eV": 2.29}}, {"line": "N 1s", "atom": "N2", "which_is": "N in HfCp(NMe2)3, bonded to 2 C and Hf, and to Al of the surface", "atoms_like_it_with_itself": 2, "bond_lengths_ang": {"C": [1.47, 1.48], "Hf": [2.26], "surface Al": [1.91]}, "height_over_the_clean_face's_outermost_heavy_atom_ang": 1.9, "binding_energy_eV": {"r²SCAN": 403.73, "HSE06": 403.79, "PBEsol": 403.89}, "shifts": [{"from": "the substrate's own line", "eV": {"r²SCAN": 2.62, "HSE06": 2.67, "PBEsol": 2.54}, "initial-state_part_in_r²SCAN_eV": 2.12, "final-state_part_in_r²SCAN_eV": 0.5}, {"from": "free HfCp(NMe2)3's N bonded to 2 C and Hf (the mean of 3 such atoms, at 402.88 eV in r²SCAN, which lie from 402.71 to 402.98)", "eV": {"r²SCAN": 0.86, "HSE06": 0.92, "PBEsol": 0.82}, "initial-state_part_in_r²SCAN_eV": 1.77, "final-state_part_in_r²SCAN_eV": -0.91}], "in_r²SCAN": {"bader_charge_without_and_with_the_hole_e": [-1.46, -1.29], "species'_gain_of_bader_electrons_with_the_hole": 0.2, "range_of_the_like_atoms'_initial-state_shifts_from_this_one_eV": [0.0, 0.25], "correction_for_the_hole's_images_already_included_eV": 2.29}}, {"line": "C 1s", "atom": "C3", "which_is": "C in HfCp(NMe2)3, bonded to H and 2 C, and to Al of the surface", "atoms_like_it_with_itself": 2, "bond_lengths_ang": {"H": [1.1], "C": [1.41, 1.47], "surface Al": [2.21]}, "height_over_the_clean_face's_outermost_heavy_atom_ang": 1.9, "binding_energy_eV": {"r²SCAN": 289.42, "HSE06": 289.44, "PBEsol": 289.53}, "shifts": [{"from": "free HfCp(NMe2)3's C bonded to H, 2 C and Hf", "eV": {"r²SCAN": -0.5, "HSE06": -0.58, "PBEsol": -0.45}, "initial-state_part_in_r²SCAN_eV": 0.71, "final-state_part_in_r²SCAN_eV": -1.21}], "in_r²SCAN": {"bader_charge_without_and_with_the_hole_e": [-0.41, -1.39], "correction_for_the_hole's_images_already_included_eV": 2.29}}, {"line": "N 1s", "atom": "N4", "which_is": "N in HfCp(NMe2)3, bonded to 2 C and Hf", "atoms_like_it_with_itself": 1, "bond_lengths_ang": {"C": [1.45, 1.45], "Hf": [2.05]}, "height_over_the_clean_face's_outermost_heavy_atom_ang": 3.8, "binding_energy_eV": {"r²SCAN": 403.07, "HSE06": 403.08, "PBEsol": 403.25}, "shifts": [{"from": "the substrate's own line", "eV": {"r²SCAN": 1.96, "HSE06": 1.96, "PBEsol": 1.9}, "initial-state_part_in_r²SCAN_eV": 1.55, "final-state_part_in_r²SCAN_eV": 0.41}, {"from": "free HfCp(NMe2)3's N bonded to 2 C and Hf (the mean of 3 such atoms, at 402.88 eV in r²SCAN, which lie from 402.71 to 402.98)", "eV": {"HSE06": 0.21, "PBEsol": 0.18}, "initial-state_part_in_r²SCAN_eV": 1.21, "final-state_part_in_r²SCAN_eV": -1.02}], "in_r²SCAN": {"bader_charge_without_and_with_the_hole_e": [-1.28, -1.2], "species'_gain_of_bader_electrons_with_the_hole": 0.26, "correction_for_the_hole's_images_already_included_eV": 2.46}}, {"line": "C 1s", "atom": "C5", "which_is": "C in HfCp(NMe2)3, bonded to 3 H and N", "atoms_like_it_with_itself": 6, "bond_lengths_ang": {"H": [1.09, 1.1, 1.1], "N": [1.45]}, "height_over_the_clean_face's_outermost_heavy_atom_ang": 4.3, "binding_energy_eV": {"r²SCAN": 290.81, "HSE06": 290.8, "PBEsol": 290.79}, "shifts": [{"from": "free HfCp(NMe2)3's C bonded to 3 H and N", "eV": {"r²SCAN": 0.06, "HSE06": 0.03, "PBEsol": 0.06}, "initial-state_part_in_r²SCAN_eV": 1.0, "final-state_part_in_r²SCAN_eV": -0.94}], "in_r²SCAN": {"bader_charge_without_and_with_the_hole_e": [0.37, -0.73], "species'_gain_of_bader_electrons_with_the_hole": 0.21, "range_of_the_like_atoms'_initial-state_shifts_from_this_one_eV": [-0.31, 0.54], "correction_for_the_hole's_images_already_included_eV": 2.51}}, {"line": "C 1s", "atom": "C6", "which_is": "C in HfCp(NMe2)3, bonded to H and 2 C", "atoms_like_it_with_itself": 1, "bond_lengths_ang": {"H": [1.08], "C": [1.39, 1.4]}, "height_over_the_clean_face's_outermost_heavy_atom_ang": 3.5, "binding_energy_eV": {"r²SCAN": 289.19, "HSE06": 289.2, "PBEsol": 289.25}, "shifts": [{"from": "free HfCp(NMe2)3's C bonded to H, 2 C and Hf", "eV": {"r²SCAN": -0.72, "HSE06": -0.81, "PBEsol": -0.72}, "initial-state_part_in_r²SCAN_eV": 0.29, "final-state_part_in_r²SCAN_eV": -1.01}], "in_r²SCAN": {"bader_charge_without_and_with_the_hole_e": [0.04, -1.22], "correction_for_the_hole's_images_already_included_eV": 2.36}}, {"line": "C 1s", "atom": "C7", "which_is": "C in HfCp(NMe2)3, bonded to H and 2 C", "atoms_like_it_with_itself": 2, "bond_lengths_ang": {"H": [1.08], "C": [1.39, 1.41]}, "height_over_the_clean_face's_outermost_heavy_atom_ang": 2.9, "binding_energy_eV": {"r²SCAN": 289.36, "HSE06": 289.43, "PBEsol": 289.4}, "shifts": [{"from": "free HfCp(NMe2)3's C bonded to H, 2 C and Hf", "eV": {"r²SCAN": -0.59, "HSE06": -0.62, "PBEsol": -0.6}, "initial-state_part_in_r²SCAN_eV": 0.69, "final-state_part_in_r²SCAN_eV": -1.28}], "in_r²SCAN": {"bader_charge_without_and_with_the_hole_e": [-0.1, -1.22], "species'_gain_of_bader_electrons_with_the_hole": 0.22, "range_of_the_like_atoms'_initial-state_shifts_from_this_one_eV": [0.0, 0.07], "correction_for_the_hole's_images_already_included_eV": 2.31}}, {"line": "Al 2p3/2", "atom": "Al8", "which_is": "surface Al bonded to 3 N, and to C of the species", "atoms_like_it_with_itself": 2, "bond_lengths_ang": {"N": [1.78, 1.88, 1.9], "species C": [2.21]}, "height_over_the_clean_face's_outermost_heavy_atom_ang": 0.0, "binding_energy_eV": {"r²SCAN": 77.67, "HSE06": 77.57, "PBEsol": 77.63}, "shifts": [{"from": "the substrate's own line", "eV": {"r²SCAN": 0.14, "HSE06": 0.17, "PBEsol": 0.15}, "initial-state_part_in_r²SCAN_eV": 0.23, "final-state_part_in_r²SCAN_eV": -0.09}], "in_r²SCAN": {"bader_charge_without_and_with_the_hole_e": [2.37, 2.53], "correction_for_the_hole's_images_already_included_eV": 2.13}}, {"line": "N 1s", "atom": "N9", "which_is": "surface N bonded to 3 Al, and to Hf of the species", "atoms_like_it_with_itself": 1, "bond_lengths_ang": {"Al": [1.86, 1.87, 1.91], "species Hf": [2.37]}, "height_over_the_clean_face's_outermost_heavy_atom_ang": 0.1, "binding_energy_eV": {"r²SCAN": 400.78, "HSE06": 400.82, "PBEsol": 401.07}, "shifts": [{"from": "the substrate's own line", "eV": {"r²SCAN": -0.33, "HSE06": -0.3, "PBEsol": -0.29}, "initial-state_part_in_r²SCAN_eV": -0.18, "final-state_part_in_r²SCAN_eV": -0.15}], "in_r²SCAN": {"bader_charge_without_and_with_the_hole_e": [-2.25, -1.69], "correction_for_the_hole's_images_already_included_eV": 2.16}}, {"line": "N 1s", "atom": "N10", "which_is": "surface N bonded to 3 Al, and to Hf of the species", "atoms_like_it_with_itself": 1, "bond_lengths_ang": {"Al": [1.91, 1.93, 1.94], "species Hf": [2.18]}, "height_over_the_clean_face's_outermost_heavy_atom_ang": 0.2, "binding_energy_eV": {"r²SCAN": 401.22, "HSE06": 401.27, "PBEsol": 401.49}, "shifts": [{"from": "the substrate's own line", "eV": {"r²SCAN": 0.12, "HSE06": 0.15, "PBEsol": 0.14}, "initial-state_part_in_r²SCAN_eV": 0.34, "final-state_part_in_r²SCAN_eV": -0.22}], "in_r²SCAN": {"bader_charge_without_and_with_the_hole_e": [-2.19, -1.67], "correction_for_the_hole's_images_already_included_eV": 2.16}}, {"line": "Al 2p3/2", "atom": "Al11", "which_is": "surface Al bonded to 3 N, and to N of the species", "atoms_like_it_with_itself": 2, "bond_lengths_ang": {"N": [1.83, 1.86, 1.93], "species N": [1.91]}, "height_over_the_clean_face's_outermost_heavy_atom_ang": 0.0, "binding_energy_eV": {"r²SCAN": 78.06, "HSE06": 77.96, "PBEsol": 77.97}, "shifts": [{"from": "the substrate's own line", "eV": {"r²SCAN": 0.53, "HSE06": 0.56, "PBEsol": 0.48}, "initial-state_part_in_r²SCAN_eV": 0.5, "final-state_part_in_r²SCAN_eV": 0.03}], "in_r²SCAN": {"bader_charge_without_and_with_the_hole_e": [2.4, 2.67], "correction_for_the_hole's_images_already_included_eV": 2.14}}], "agreement_of_the_functionals": {"shifts_whose_sign_they_agree_on": 12, "shifts_whose_sign_they_disagree_on": 0, "other_shifts_within_0.1_eV_of_zero_in_one_or_more": 1, "their_mean_span": "0.07 eV, or 9% of the shifts' mean size"}, "clean_face's_top_atoms'_binding_energies_in_r²SCAN_eV": ["N bonded to 3 Al, 0.0 Å deep: 400.17", "Al bonded to 3 N, 0.2 Å deep: 78.31", "Al bonded to 4 N, 0.8 Å deep: 77.14", "N bonded to 4 Al, 0.8 Å deep: 401.69"], "structure": {"about": "In Å, with z along the outward normal. The atoms with lines are numbered, and the rest of the species and the slab's nearest atoms follow.", "cell_ang": [[13.624, 0.0, 0.0], [-4.855, 12.462, 0.0], [0.0, 0.0, 25.0]], "atoms": ["Hf1 0.00 0.00 0.00", "N2 2.26 0.15 0.02", "C3 -1.76 -2.49 0.08", "N4 0.01 -0.55 1.97", "C5 0.30 -1.89 2.45", "C6 -3.40 -2.83 1.64", "C7 -2.25 -3.36 1.07", "Al8 -1.77 -3.51 -1.88", "N9 -1.33 0.85 -1.77", "N10 0.65 -1.21 -1.69", "Al11 2.14 0.00 -1.88", "C -3.63 -1.57 1.07", "C -2.66 -1.32 0.08", "H -0.71 -2.46 -0.23", "H -1.82 -4.32 1.31", "H -4.04 -3.32 2.36", "H -4.47 -0.92 1.29", "H -2.45 -0.34 -0.36", "C 2.92 1.25 0.73", "C 2.82 -1.10 0.58", "H 2.55 1.31 1.76", "H 4.00 1.07 0.75", "H 2.77 2.19 0.22", "H 2.33 -1.99 0.17", "H 3.90 -1.15 0.35", "H 2.73 -1.11 1.67", "C -0.35 0.28 3.11", "H -0.41 1.33 2.84", "H -1.31 -0.02 3.54", "H 0.41 0.20 3.90", "H -0.58 -2.35 2.92", "H 0.61 -2.55 1.63", "H 1.11 -1.88 3.19", "C 0.67 3.35 0.80", "N -0.06 2.26 0.12", "C -1.43 2.22 0.71", "H 0.93 3.09 1.83", "H 1.56 3.63 0.24", "H 0.04 4.25 0.83", "H -1.79 1.19 0.92", "H -2.20 2.65 0.07", "H -1.43 2.71 1.68", "N -3.00 -4.80 -1.90", "N 3.57 -0.77 -2.72", "Al -0.83 -0.64 -2.76", "N 1.44 1.53 -2.67", "Al -0.09 2.24 -1.84", "N -2.19 -1.92 -2.77", "N -0.12 -4.12 -2.61", "Al -2.87 1.61 -2.58", "Al 1.28 -2.83 -2.56", "Al -3.75 -1.36 -1.88", "N 2.22 4.34 -1.86", "N -3.51 3.17 -1.83", "N 2.78 -3.57 -1.82", "N 4.32 2.05 -1.90", "Al 4.08 -2.40 -2.07", "Al -2.27 4.41 -2.08", "Al -4.45 -4.03 -2.66", "Al -2.31 -6.28 -2.64", "Al 2.84 2.81 -2.65", "N -4.26 0.31 -2.62", "Al 4.98 0.51 -2.65", "Al -2.66 -2.35 -4.54", "Al 1.01 1.10 -4.49", "Al 3.10 -1.18 -4.52"]}, "run_times": ["the ground state of a slab in VASP, in PBEsol and then r²SCAN and then HSE06, with its answer to a field (214 atoms): 3,330 s on 16 vCPUs (AMD EPYC).", "a core hole of a slab in VASP, in PBEsol and then r²SCAN and then HSE06, 11 runs (214 atoms): 1,762 to 2,579 s each on 16 vCPUs (AMD EPYC, Intel Xeon)."]}